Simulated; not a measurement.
{"material": "amorphous SiO₂/largely crystalline HfO₂ with an oxide layer of 50% B and 50% Sc, at 10.9×10¹⁴ cations/cm²", "family": "thinner and thicker dipole layers between amorphous silica and largely crystalline hafnia", "design": {"dopant": "Sc", "codopant": "B", "share": 50, "cations": 12}, "added_cations_1e14_per_cm2": {"B": 5.44, "Sc": 5.44}, "method": "Learned potentials made this structure. NEP89 quenched the two films, and PET-MAD relaxed them, and then, with every mass set to 25 u, melted the middle of the stack at 5000 K, held it at 3200 K for 4.5 ps, cooled it to 1400 K in 9 ps and then to 100 K, and relaxed it. r²SCAN at 500 eV (PAW, Γ point, dipole correction) then relaxed it for up to 12 steps, towards 0.12 eV/Å. Atoms tagged 0 stayed where the potentials put them, and those tagged 2 moved as one body. The undoped stacks' and crystalline oxides' values were calculated beforehand in the DFT code, with the same PAW files. A threshold shift is the vacuum step of a blank, which is the same stack with a layer of HfO₂, less this stack's. The blank's layer has as many cations as this one. What HSE06 adds to the blank is taken from a blank with eight. No cell was tested for whether bonds still join the silica to the hafnia.", "check_against_measurements": "At this dose the method failed its check. With La, Al and Y, mean shifts from the blank were 0.37 V off, where predicting no shift gives 0.29, though the three came out in the measured order. From the stack with no layer, which wasn't the check's zero, they were 0.20 V off. The measured values were interpolated or scaled from other doses, and the other elements and quantities are unchecked at this one. No measured shift was compared for B. Measured with Sc alone, in other stacks: −0.05 V for a whole film of its oxide, with fixed charge taken out (Adachi et al., ECS Transactions 11(4), 157, 2007).", "limits": "There is no silicon channel, gate metal or fixed charge, and the layer was put at the interface by hand. The potentials have no explicit long-range electrostatics. PET-MAD's energies favour large dipoles more than r²SCAN's do, so it probably exaggerates differences between layers. The slab's free faces can set its gap. The melt's height is fixed by an assumed volume for each oxide, which the added thickness mostly repeats.", "note": "This is one small glass. Its step scatters from glass to glass by 0.6 to 1.2 V, depending on the layer, so only the mean of many is a prediction. A state's shares are as the DFT code divides it among the atoms, and another division would give other shares.", "zero_of_the_shifts": "The blank only adds HfO₂ to HfO₂, which should shift nothing, yet its vacuum step lies 0.41 ± 0.05 V from that of the stack with no layer, for an unknown cause. So the zero of these shifts is unsure by about that much, and those from the blank were mostly more negative than the measured ones. This layer's mean shift is negative from the blank and positive from the stack with no layer, so the calculation doesn't show which way it moves a threshold.", "threshold_shift_of_all_cells_V": {"mean": -0.246, "standard_error": 0.081, "cells": 127, "mean_from_the_stack_with_no_layer": 0.161}, "r2SCAN": {"vacuum_step_hafnia_less_silica_eV": -2.021, "slab_gap_eV": 3.565, "highest_filled_state_shares": {"O": 0.92, "Si": 0.0, "Hf": 0.0, "B": 0.03, "Sc": 0.04}, "lowest_empty_state_shares": {"O": 0.4, "Si": 0.0, "Hf": 0.6, "B": 0.0, "Sc": 0.0}, "threshold_shift_V": 0.563, "largest_force_left_eV_per_angstrom": 1.075, "dopants": {"B": {"effective_coordination_number": 2.83, "oxygen_bond_angstrom": 1.365, "share_of_its_oxygens_on_Si": 0.18, "share_of_its_oxygens_on_Hf": 0.41}, "Sc": {"effective_coordination_number": 4.58, "oxygen_bond_angstrom": 2.062, "share_of_its_oxygens_on_Si": 0.25, "share_of_its_oxygens_on_Hf": 0.46}}, "Si_O_Si_bridges": 43, "oxygens_on_one_Si": 10, "O_O_bonds": 0}, "structure_from_the_learned_potentials": {"cell_angstrom": [10.5, 10.5, 30.0], "elements": "O O O O O O O O O Si O O Si Si O Si Si Si O O O O O O O Si O O O O O Si O O O O O O O O O O Si Si Si O Si O O O Si O O O Si Si O O Si Si Si O Si O Si Si O O Si O Si Si O Hf O O O O O O O Hf Hf O O O Hf Hf O Hf O O O Hf Hf O Hf O O O Hf O O O O O O Hf O O O O Hf O O Hf O Hf Hf O O O O Hf O Hf O O O O O Hf O Hf Hf O Hf Hf O Hf O Hf O O B O O O Sc Sc O O O O O O Sc Sc O O O O Sc B O B B O O O O B B Sc", "tags": "100100010010101110101101110110001101111000110010000000101110111110110000222121121221112121122211111112121211212221111122122112111222221221222122111111111111111111111111111111", "positions_angstrom": [[3.045, 2.436, 10.573], [7.977, 2.748, 7.074], [0.426, 9.484, 7.656], [1.736, 1.15, 13.074], [2.584, 2.646, 5.946], [4.185, 0.449, 6.408], [9.515, 9.741, 5.469], [1.49, 5.748, 9.95], [2.039, 4.202, 7.973], [7.746, 1.691, 8.269], [10.475, 9.832, 12.41], [6.371, 1.012, 7.813], [2.651, 1.118, 9.69], [0.568, 9.525, 6.03], [8.65, 5.548, 12.912], [5.318, 5.143, 9.93], [1.426, 5.857, 11.549], [9.56, 9.828, 8.444], [6.355, 9.96, 10.488], [1.297, 8.131, 5.532], [8.529, 6.144, 10.34], [4.07, 0.415, 9.779], [8.597, 4.931, 5.832], [8.461, 8.174, 12.041], [7.426, 1.956, 9.857], [2.502, 2.22, 14.013], [0.085, 3.268, 6.444], [8.713, 9.154, 17.003], [5.478, 6.411, 10.984], [8.351, 9.051, 7.688], [9.152, 0.88, 8.274], [5.559, 10.349, 7.065], [3.75, 2.837, 13.111], [0.178, 6.864, 11.832], [2.138, 6.81, 7.708], [1.594, 0.249, 10.575], [9.53, 9.451, 10.002], [5.57, 1.591, 11.724], [1.168, 4.452, 12.216], [9.245, 4.48, 8.416], [2.243, 1.184, 8.099], [7.773, 6.522, 7.783], [9.05, 6.652, 11.812], [4.255, 7.264, 11.642], [9.147, 3.828, 6.908], [1.614, 5.299, 5.65], [4.329, 2.666, 11.588], [8.038, 7.598, 5.447], [1.598, 0.23, 5.697], [6.657, 4.666, 9.043], [1.607, 3.85, 6.454], [4.051, 5.562, 8.966], [10.165, 6.702, 6.812], [6.602, 9.758, 5.926], [6.871, 0.922, 11.002], [1.216, 6.734, 6.373], [8.908, 2.964, 13.813], [4.856, 4.48, 15.691], [4.939, 9.594, 9.827], [2.69, 1.112, 6.529], [9.691, 6.107, 16.219], [2.903, 6.47, 11.942], [9.111, 9.589, 11.573], [4.1, 8.471, 10.594], [1.461, 10.369, 12.162], [8.066, 5.465, 8.964], [5.008, 3.975, 10.979], [8.155, 0.396, 11.867], [8.619, 6.443, 6.411], [5.19, 9.317, 8.297], [2.451, 5.576, 8.721], [8.099, 9.102, 6.077], [5.602, 4.083, 22.736], [4.132, 7.583, 24.123], [2.836, 2.336, 24.498], [6.848, 5.905, 20.908], [5.279, 9.333, 24.549], [4.097, 7.544, 18.875], [9.32, 6.093, 20.244], [8.132, 4.085, 22.546], [3.455, 6.417, 16.045], [6.718, 5.833, 23.027], [1.468, 2.336, 23.023], [1.725, 2.311, 20.808], [9.972, 3.78, 19.826], [2.311, 9.436, 20.8], [1.469, 9.335, 23.021], [3.038, 4.101, 20.351], [0.03, 2.333, 24.55], [3.122, 0.762, 20.347], [7.103, 7.318, 18.731], [2.837, 9.338, 24.496], [2.836, 5.839, 24.497], [4.132, 0.583, 24.126], [0.382, 5.638, 19.062], [7.219, 2.305, 20.742], [8.2, 4.274, 20.465], [8.218, 6.619, 15.782], [4.13, 5.83, 20.707], [7.92, 3.941, 16.096], [8.18, 0.432, 20.41], [2.882, 7.585, 22.539], [4.925, 0.338, 19.329], [5.277, 5.832, 24.549], [2.124, 9.147, 17.409], [8.086, 5.836, 24.502], [1.706, 4.124, 18.738], [0.519, 2.29, 18.89], [0.352, 4.086, 22.737], [6.987, 9.336, 20.953], [0.353, 7.585, 22.736], [0.03, 9.335, 24.549], [9.383, 7.584, 24.129], [6.948, 4.223, 18.933], [4.436, 4.208, 18.797], [7.07, 7.944, 16.791], [1.614, 5.7, 20.857], [2.805, 7.481, 20.388], [4.131, 4.082, 24.127], [8.132, 0.585, 22.544], [9.332, 9.08, 19.709], [8.088, 2.337, 24.504], [8.134, 7.584, 22.544], [5.679, 2.592, 19.049], [1.132, 7.55, 19.302], [6.719, 2.335, 23.029], [5.563, 6.322, 17.054], [6.61, 2.876, 14.09], [2.335, 1.269, 18.516], [2.882, 0.585, 22.54], [5.604, 0.585, 22.736], [9.385, 0.583, 24.127], [0.353, 0.585, 22.733], [1.467, 5.836, 23.023], [5.487, 5.94, 19.159], [5.279, 2.334, 24.553], [6.72, 9.334, 23.026], [0.121, 8.941, 18.065], [5.606, 7.584, 22.735], [9.382, 4.084, 24.13], [8.088, 9.337, 24.501], [8.086, 7.675, 20.423], [2.879, 4.085, 22.542], [0.029, 5.835, 24.551], [7.862, 2.281, 14.328], [6.017, 6.287, 13.824], [5.673, 9.442, 17.481], [4.298, 2.451, 20.605], [3.854, 8.161, 16.8], [5.117, 2.605, 15.441], [10.435, 7.077, 17.298], [4.5, 8.023, 13.201], [3.319, 1.506, 15.26], [9.598, 4.898, 17.41], [7.936, 1.152, 15.112], [2.57, 9.267, 12.653], [8.604, 0.71, 16.834], [7.358, 4.863, 14.315], [9.318, 2.568, 17.519], [3.212, 9.195, 14.995], [7.166, 0.497, 18.591], [5.768, 8.232, 15.228], [2.173, 0.433, 16.644], [4.573, 5.679, 16.219], [1.412, 3.119, 14.714], [8.857, 3.755, 16.997], [5.522, 7.451, 14.151], [5.508, 1.985, 17.227], [0.2, 0.414, 17.226], [9.93, 1.054, 19.913], [0.056, 5.641, 15.016], [5.86, 10.386, 18.428], [3.339, 8.917, 13.719], [0.012, 4.14, 13.747]]}, "structure_after_r2SCAN": {"cell_angstrom": [10.5, 10.5, 30.0], "elements": "O O O O O O O O O Si O O Si Si O Si Si Si O O O O O O O Si O O O O O Si O O O O O O O O O O Si Si Si O Si O O O Si O O O Si Si O O Si Si Si O Si O Si Si O O Si O Si Si O Hf O O O O O O O Hf Hf O O O Hf Hf O Hf O O O Hf Hf O Hf O O O Hf O O O O O O Hf O O O O Hf O O Hf O Hf Hf O O O O Hf O Hf O O O O O Hf O Hf Hf O Hf Hf O Hf O Hf O O B O O O Sc Sc O O O O O O Sc Sc O O O O Sc B O B B O O O O B B Sc", "tags": "100100010010101110101101110110001101111000110010000000101110111110110000222121121221112121122211111112121211212221111122122112111222221221222122111111111111111111111111111111", "positions_angstrom": [[3.094, 2.514, 10.477], [7.977, 2.748, 7.074], [0.426, 9.484, 7.656], [1.864, 1.248, 13.066], [2.584, 2.646, 5.946], [4.185, 0.449, 6.408], [9.515, 9.741, 5.469], [1.562, 5.673, 10.007], [2.039, 4.202, 7.973], [7.746, 1.691, 8.269], [10.438, 9.994, 12.441], [6.371, 1.012, 7.813], [2.606, 1.179, 9.679], [0.568, 9.525, 6.03], [8.75, 5.557, 12.891], [5.332, 5.175, 9.897], [1.471, 5.833, 11.602], [9.56, 9.828, 8.444], [6.225, 9.929, 10.543], [1.297, 8.131, 5.532], [8.547, 6.156, 10.331], [3.941, 0.343, 9.85], [8.597, 4.931, 5.832], [8.54, 8.179, 12.059], [7.389, 1.909, 9.862], [2.594, 2.403, 13.947], [0.085, 3.268, 6.444], [8.857, 9.563, 16.66], [5.5, 6.442, 10.943], [8.351, 9.051, 7.688], [9.152, 0.88, 8.274], [5.559, 10.349, 7.065], [3.752, 3.077, 12.996], [0.242, 6.883, 11.78], [2.138, 6.81, 7.708], [1.442, 0.478, 10.559], [9.532, 9.461, 10.011], [5.522, 1.602, 11.741], [1.165, 4.454, 12.312], [9.245, 4.48, 8.416], [2.243, 1.184, 8.099], [7.773, 6.522, 7.783], [9.122, 6.666, 11.779], [4.247, 7.262, 11.575], [9.147, 3.828, 6.908], [1.614, 5.299, 5.65], [4.346, 2.735, 11.516], [8.038, 7.598, 5.447], [1.598, 0.23, 5.697], [6.657, 4.666, 9.043], [1.607, 3.85, 6.454], [4.051, 5.562, 8.966], [10.165, 6.702, 6.812], [6.602, 9.758, 5.926], [6.8, 0.889, 11.0], [1.216, 6.734, 6.373], [9.165, 2.619, 13.614], [5.345, 4.798, 15.37], [4.845, 9.554, 9.81], [2.69, 1.112, 6.529], [9.875, 6.43, 15.95], [2.95, 6.445, 12.014], [9.113, 9.62, 11.579], [3.987, 8.359, 10.439], [1.413, 10.535, 12.126], [8.066, 5.465, 8.964], [5.09, 4.0, 10.938], [8.067, 0.347, 11.871], [8.619, 6.443, 6.411], [5.19, 9.317, 8.297], [2.451, 5.576, 8.721], [8.099, 9.102, 6.077], [5.852, 4.545, 22.462], [4.382, 8.046, 23.849], [3.086, 2.799, 24.224], [7.056, 6.359, 20.633], [5.528, 9.795, 24.275], [4.262, 7.932, 18.544], [9.515, 6.535, 19.964], [8.381, 4.547, 22.272], [3.757, 6.651, 15.742], [6.968, 6.295, 22.753], [1.718, 2.799, 22.75], [1.961, 2.765, 20.555], [10.197, 4.21, 19.628], [2.545, 9.879, 20.526], [1.719, 9.797, 22.747], [3.258, 4.552, 20.085], [0.28, 2.795, 24.276], [3.354, 1.202, 20.077], [7.284, 7.783, 18.458], [3.087, 9.8, 24.222], [3.085, 6.302, 24.223], [4.382, 1.046, 23.852], [0.586, 6.052, 18.813], [7.436, 2.754, 20.473], [8.408, 4.728, 20.187], [8.376, 6.939, 15.571], [4.347, 6.299, 20.443], [8.538, 4.218, 15.593], [8.392, 0.882, 20.13], [3.132, 8.047, 22.265], [5.157, 0.779, 19.077], [5.527, 6.295, 24.275], [2.286, 9.528, 17.144], [8.336, 6.298, 24.229], [1.911, 4.538, 18.491], [0.717, 2.702, 18.696], [0.602, 4.548, 22.463], [7.218, 9.788, 20.688], [0.603, 8.048, 22.462], [0.28, 9.797, 24.275], [9.633, 8.047, 23.855], [7.17, 4.666, 18.648], [4.646, 4.657, 18.543], [7.233, 8.344, 16.503], [1.835, 6.15, 20.587], [3.001, 7.932, 20.087], [4.381, 4.545, 23.853], [8.382, 1.047, 22.27], [9.517, 9.521, 19.389], [8.338, 2.799, 24.23], [8.383, 8.046, 22.271], [5.892, 3.044, 18.803], [1.308, 7.973, 19.033], [6.969, 2.798, 22.755], [5.833, 6.657, 16.784], [6.874, 3.298, 13.741], [2.498, 1.656, 18.286], [3.132, 1.048, 22.266], [5.854, 1.048, 22.463], [9.634, 1.046, 23.853], [0.603, 1.047, 22.459], [1.717, 6.299, 22.749], [5.693, 6.379, 18.894], [5.528, 2.796, 24.279], [6.97, 9.797, 22.752], [0.293, 9.311, 17.747], [5.856, 8.046, 22.462], [9.632, 4.546, 23.856], [8.337, 9.8, 24.228], [8.292, 8.125, 20.134], [3.129, 4.548, 22.268], [0.279, 6.298, 24.277], [7.942, 2.472, 14.067], [6.195, 6.744, 13.57], [5.875, 9.859, 17.226], [4.515, 2.899, 20.348], [4.001, 8.481, 16.474], [5.446, 2.759, 15.145], [10.605, 7.456, 16.995], [4.499, 8.239, 13.015], [3.586, 1.759, 15.102], [9.783, 5.268, 17.213], [7.577, 1.521, 15.013], [2.51, 9.366, 12.45], [8.741, 1.085, 16.522], [7.307, 5.259, 14.259], [9.489, 2.912, 17.357], [3.263, 9.457, 14.748], [7.386, 0.932, 18.3], [5.829, 8.632, 14.999], [2.291, 0.835, 16.416], [4.899, 5.959, 15.931], [1.436, 3.094, 14.796], [9.192, 4.088, 16.734], [5.6, 7.845, 13.92], [5.655, 2.435, 17.015], [0.326, 0.772, 16.969], [10.175, 1.468, 19.756], [0.267, 5.87, 14.81], [6.07, 10.818, 18.151], [3.339, 9.103, 13.488], [-0.067, 4.148, 13.802]]}, "run_times": ["melt and quench of 2 cells with the learned potential PET-MAD, 64 runs (174 atoms): 3,039 to 5,379 s each on 4 vCPUs (AMD EPYC).", "r²SCAN relaxation, 127 runs (174 atoms): 98 to 826 s each on 16 vCPUs (AMD EPYC, Intel Xeon).", "HSE06 single point, 4 runs (174 atoms): 584 to 919 s each on 16 vCPUs (AMD EPYC, Intel Xeon)."]}